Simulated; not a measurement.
{"formula": "CsHoZnTe3", "space_group": "Cmcm", "property": "electric field gradients and quadrupole couplings", "method": {"name": "r²SCAN+rVV10", "program": "our DFT code", "known_error": "In our tests on 74 crystals, 83 quadrupole couplings of various elements lay typically 10% from the measured ones, and within 25% four times in five, though small ones can be far off."}, "notes": ["The gradients are for atoms at rest. Vzz is the tensor's principal value of largest size. A coupling is the size of eQVzz/h, for the isotope's tabulated quadrupole moment Q (Stone, IAEA, INDC(NDS)-0833, 2021). A site's number counts its element's sites in the structure's order.", "Spin–orbit coupling is left out, which can move the gradients at and beside Te. In our tests it moved some heavy elements' by next to nothing, and Bi's in Bi₂Se₃ by over half.", "Any hyperfine field from the 4f moments of Ho is left out.", "The remaining notes are on the crystal's structure and ground state.", "Ho is calculated as trivalent, with its 4f electrons held in the core, so their moment and levels are left out. Its PAW file is pslibrary's, regenerated with an added f projector that was set by agreement with VASP.", "The gap in r²SCAN+rVV10 is typically 20 to 30% too narrow, by our tests.", "With spin–orbit coupling a gap in r²SCAN+rVV10 is usually too narrow, so it needn't be nearer the real one than the gap without.", "The ground state's values with spin–orbit coupling are our DFT code's without it, plus the changes that VASP finds in r²SCAN, since our DFT code can't add it with our PAW files that hold 4f electrons in the core."], "caution": "The crystal's structure or ground state is in some doubt; see the notes after the results.", "values": {"sites": {"Cs": {"Vzz_1e21_V_per_m2": 3.81, "asymmetry": 0.37, "isotope": "133Cs", "quadrupole_coupling_size_MHz": 0.316, "highest_NQR_line_MHz": 0.067}, "Ho": {"Vzz_1e21_V_per_m2": null}, "Zn": {"Vzz_1e21_V_per_m2": -2.66, "asymmetry": 0.56, "Vzz_axis": "along c", "isotope": "67Zn", "quadrupole_coupling_size_MHz": 7.84, "highest_NQR_line_MHz": 2.23}, "Te1": {"Vzz_1e21_V_per_m2": 15.8, "asymmetry": 0.62}, "Te2": {"Vzz_1e21_V_per_m2": 22.9, "asymmetry": 0.01}}}, "structure": {"cell": {"a": 4.364, "b": 16.744, "c": 11.568}, "sites": [["Cs", "4c", 0, 0.2554, 0.25], ["Ho", "4a", 0, 0, 0], ["Zn", "4c", 0, 0.5402, 0.25], ["Te", "4c", 0, 0.9419, 0.25], ["Te", "8f", 0, 0.3775, 0.5562]], "relaxed_in": "r²SCAN+rVV10", "starting_structure": "a measured one from the Crystallography Open Database"}, "ground_state": {"method": "r²SCAN+rVV10", "program": "our DFT code", "energy_above_hull_meV_per_atom": 0, "magnetic_order_without_4f_moments": "none"}, "notes_on_the_results": {"notes": ["In 10²¹ V/m², Vzz comes out as +5.9 (asymmetry 0.29) at Ho. That isn't given as a value, since the 4f electrons are frozen as a round shell, which leaves out their own gradient.", "The remaining notes are on the crystal's structure and ground state.", "The ground state's band edges weren't searched for again with spin–orbit coupling, so its gap with that may be too wide."]}, "run_times": {"this_property": ["Our DFT code, r²SCAN+rVV10 single point with electric field gradients (12 atoms, 120 k-points): 33 s on 4 vCPUs (AMD EPYC)."]}}